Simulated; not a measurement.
{"formula": "CsGdHgSe3", "space_group": "Cmcm", "property": "an insulator's band gap by Slater's half-occupation idea, a semilocal stand-in for GW", "method": {"name": "the DFT-1/2 method, starting from the crystal as relaxed in r²SCAN+rVV10", "program": "VASP 6.6.1; Quantum ESPRESSO 7.5 for the free atoms' tabulated potentials", "run_in": "PBEsol-1/2", "in_general": "Ferreira, Marques and Teles's method (2008) adds to PBEsol the change in an atom's potential on losing half an electron, cut off to give the widest gap. It is self-consistent, without spin–orbit coupling. Against Tran and Blaha's measured gaps (2017), ours average 0.3 eV too wide for 32 semiconductors (at worst 1.0), and too narrow for five wide-gap oxides (0.5), seven wide-gap halides (1.0), and copper(I) oxide and halides (0.9). Quantum ESPRESSO's atomic code gives that change in the potential, and VASP the levels. Our own scripts trim the change, add it to the PAW data, choose the shells and radii, and find the band edges.", "caveats": ["The method is poor for magnets. In our tests the gaps of Fe₂O₃, MnO and NiO lay 0.6, 1.6 and 3.3 eV under the measured ones, Cr₂O₃'s wasn't widened, and CoO's and EuO's stayed closed. Both spins have the same correction here, but Doumont, Tran and Blaha (2019) did little better on the first five with one that depends on the spin. It can also err the other way: ferromagnetic GdN got a least direct gap of 1.9 eV, for a measured optical gap of 0.9 (Trodahl et al., 2007).", "Its base functional and its rule for d shells were kept here partly because the alternatives overshot measured gaps further, and this crystal may have been among those compared."]}, "notes": ["The method is poor for magnets. In our tests the gaps of Fe₂O₃, MnO and NiO lay 0.6, 1.6 and 3.3 eV under the measured ones, Cr₂O₃'s wasn't widened, and CoO's and EuO's stayed closed. Both spins have the same correction here, but Doumont, Tran and Blaha (2019) did little better on the first five with one that depends on the spin. It can also err the other way: ferromagnetic GdN got a least direct gap of 1.9 eV, for a measured optical gap of 0.9 (Trodahl et al., 2007)."], "values": {"band_gap_in_PBEsol-1/2_in_eV": 2.28, "excess_of_the_least_direct_gap_over_the_band_gap_in_PBEsol-1/2_in_eV": 0}, "structure": {"cell": {"a": 4.27, "b": 15.812, "c": 11.096}, "sites": [["Cs", "4c", 0, 0.2564, 0.25], ["Gd", "4a", 0, 0, 0], ["Hg", "4c", 0, 0.5479, 0.25], ["Se", "4c", 0, 0.9395, 0.25], ["Se", "8f", 0, 0.3768, 0.5421]], "relaxed_in": "r²SCAN+rVV10", "starting_structure": "a measured one from the Crystallography Open Database"}, "notes_on_the_results": {"notes": ["Band gap in PBEsol-1/2, by VASP, on the structure and in the magnetic order that r²SCAN+rVV10 gave: 2.28 eV, direct. That is in the zone of the magnetic cell, which is twice as large as the crystal's primitive cell and folds its bands.", "In plain PBEsol, the valence top's projection on the atoms' orbitals is 78% Se p and 12% Gd f. Half an electron was taken from Se 4p.", "The radius was scanned on a coarser k-mesh, where plain PBEsol gives a gap of 1.32 eV. With Se 4p's potential cut off at 1.94, 2.27 and 2.66 Å, the gap is 2.07, 2.29 and 2.03 eV, so 2.26 Å was taken, at the peak of a curve through those.", "With the correction, the projection is 78% Se p and 13% Hg d at the valence top, and 99% Gd f at the conduction bottom.", "Band gap in r²SCAN+rVV10 itself, by our DFT code in the ground state: 1.85 eV, direct.", "Moments within atomic spheres in PBEsol-1/2: Gd 6.93 μB (r²SCAN+rVV10 has 6.99)."]}, "run_times": {"this_calculation": ["VASP, PBEsol-1/2 ground state and band-edge search, with the coarser runs that choose the correction (24 atoms, 12 k-points, spin-polarised): 87 min on 16 vCPUs (AMD EPYC)."]}}